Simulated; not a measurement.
{"subject": "Diffusion of one Zr adatom on Re(0001)", "series": ["Adatoms on Re(0001), in which the adatom changes", "Zr adatoms on metals' close-packed faces, in which the substrate's metal changes"], "substrate": "The cell has Re₆₄ and one adatom, in 11.01 × 11.01 Å at 60°, and is 22.2 Å high. It was cut from the hcp crystal (a = 2.752 Å in r²SCAN+rVV10, and r²SCAN+rVV10's c/a of 1.618), with close-packed rows along x, and its lowest 32 atoms are held. The clean slab was relaxed in each semilocal method, also from one random shake, which found nothing lower by over 0.02 eV. No other reconstruction was tried, whatever the real face does.", "method": {"r²SCAN+rVV10": "Plane-wave PAW in the DFT code, with a cutoff of 450 eV (the middle of a smooth one), 3 × 3 k-points centred on Γ, Gaussian smearing of 0.15 eV extrapolated to zero, and a dipole correction. Spin is collinear, with a free moment. Each site and saddle is converged to 0.03 eV/Å on DFT's own forces, and each saddle's DFT curvature along its path is negative or nearly zero, unless a doubt says otherwise. Forces had an SCF tolerance of 1e-6 eV an atom, which is looser than the default. Each energy had the default, and the program's search for lower electronic states.", "PBEsol": "Converged in the same way at its own lattice constant (-0.0%), with a cutoff of 420 eV. Its points began at r²SCAN+rVV10's, and it had no search of its own for other sites or paths.", "RPBE": "Converged in the same way at its own lattice constant (+1.2%), with a cutoff of 420 eV. Its points began at r²SCAN+rVV10's, and it had no search of its own for other sites or paths.", "search": "The learned potential PET-MAD-S v1.6.0 and then PET-OMat-S v1.0.0, corrected to this case's 18 r²SCAN+rVV10 points, proposed the structures. From 6 unlike places it found 2 sites and traced 2 paths between sites, and 4 exchanges with one surface atom, of which DFT followed the lowest if it came within about 0.6 eV of the hops. Every energy here is DFT's, but which sites a saddle joins, and the stability of each point in other directions, rest on that corrected potential. An exchange that DFT didn't follow can still end far below the adatom's lowest site.", "left_out": "The energies have no zero-point or thermal part, and no spin–orbit coupling. The cell is neutral, and the surface has no defects but those named."}, "known_errors": ["Against 87 measured barriers on flat faces, mostly of metals, r²SCAN+rVV10's median error is 26% (0.08 eV), more often too high than too low, which misses our mark of 20%. Between cases that share an adatom or a substrate and differ by over 0.1 eV, it has the right order in 169 of 186 pairs, with a mean error of 47% of the mean difference. The measurements have errors too, and those of different laboratories sometimes differ severalfold. On the 67 that all three have, the median errors are 25% in r²SCAN+rVV10, 26% in PBEsol and 19% in RPBE.", "Against 26 measured adsorption energies of metal atoms, nearly all on metals, r²SCAN+rVV10's median error is 26% (0.53 eV; always guessing the measured median gives 15%), and it binds too strongly in 21. That misses our mark of 10%.", "A harder search from other starts, begun on another potential, was made for 24 random cases of this sort. It changed none of 31 barriers by over 0.03 eV, and 2 more had a value in only one of the searches. Rearranged structures are only met by chance, and it met one over 0.1 eV below the usual search's lowest in 1 of those cases. In one its lowest site was 1.6 eV (20%) higher.", "In 15 random cases on flat metals, two more layers with a finer k-mesh and more vacuum changed barriers by a mean of 0.01 eV (2% of their mean size) and at most 0.03 eV, and adsorption energies by a mean of 0.04 eV (1% or less of their mean size) and at most 0.14 eV. In 1 case the larger cell gave no barrier. In one more the two cells' lowest sites were unlike structures, 2.8 eV apart.", "In 11 random cases on flat metals, a wider cell changed barriers by a mean of 0.01 eV (3% of their mean size) and at most 0.07 eV, and adsorption energies by a mean of 0.04 eV (1% of their mean size) and at most 0.11 eV. In one more the two cells' lowest sites were unlike structures, 1.1 eV apart."], "meanings": "An adsorption energy is from the clean slab and the free atom, and is negative where the atom binds. A barrier for hopping is the highest saddle on the lowest route that was found from the adatom's lowest site to a copy of it, less that site's energy. A structure counts as rearranged, and not as a site, if an atom of the slab has left its place, or if the adatom lies over 2 Å below where it would touch the slab from above (by covalent radii).", "energies_eV": {"barrier for hopping, in the easiest direction": {"r²SCAN+rVV10": 0.246, "PBEsol": 0.222, "RPBE": 0.212}, "adsorption energy": {"r²SCAN+rVV10": -6.469, "PBEsol": -7.145, "RPBE": -5.946}}, "agreement_between_methods": ["The barrier for hopping spans 0.034 eV among these 3 methods, or 15% of their mean size.", "The adsorption energy spans 1.199 eV among these 3 methods, or 18% of their mean size.", "They agree on the sign of each energy that more than one of them gives."], "rates_per_second": {"about": "At 25, 100, 250 and 400 °C, for crossing one copy of that saddle from the site that its barrier counts from, by transition-state theory with no tunnelling or recrossing. Every method takes r²SCAN+rVV10's prefactors, which treat the adatom alone, on a held slab, as a quantum harmonic oscillator. The prefactors haven't been checked against measurements, and an error of 0.1 eV in a barrier changes a rate 49-fold at 25 °C and 5.6-fold at 400 °C.", "hopping, in the easiest direction": {"prefactor": "2.0e12, 2.0e12, 2.0e12, 2.0e12 (from vibrations of 2.5, 2.5 and 6.9 THz at the site, and 3.2 and 6.6 THz across the saddle)", "r²SCAN+rVV10": "1.4e8, 9.6e8, 8.6e9, 2.9e10", "PBEsol": "3.6e8, 2.0e9, 1.5e10, 4.4e10", "RPBE": "5.3e8, 2.8e9, 1.8e10, 5.2e10", "fastest_over_slowest": "3.8, 2.9, 2.1, 1.8"}}, "routes_in_r²SCAN+rVV10": {"barrier for hopping, in the easiest direction": "Routes of this height span the whole plane. On the corrected potential one of them has 2 moves, of 1.6 and 1.6 Å, and advances by (-1.4, 2.4) Å."}, "sites_and_saddles_in_r²SCAN+rVV10": {"lowest site": {"place": "an fcc hollow (above no atom of the second layer)", "nearest_neighbours_A": "3 Re at 2.60", "height_over_the_clean_slab's_outermost_atom_A": 2.03, "most_displaced_atom_of_the_slab": "Re, by 0.09 Å", "adatom's_Bader_charge_e": 1.08, "adatom's_Hirshfeld_moment_muB": 0.0, "change_in_the_work_function_eV": -1.06, "atoms_around_the_adatom_A": "Zr 0.00 0.00 0.00; Re 0.00 -1.67 -1.99; Re -1.45 0.84 -1.99; Re 1.45 0.84 -1.99; Re -2.74 -1.58 -2.01; Re 2.75 -1.58 -2.01; Re 0.00 3.17 -2.01"}, "saddle of the hop": {"energy_over_the_lowest_site_eV": 0.246, "place": "0.2 Å from a bridge", "nearest_neighbours_A": "2 Re at 2.51, 1 Re at 2.97", "height_over_the_clean_slab's_outermost_atom_A": 2.06, "most_displaced_atom_of_the_slab": "Re, by 0.10 Å", "adatom's_Bader_charge_e": 1.08, "adatom's_Hirshfeld_moment_muB": 0.1, "cell's_moment_muB": 0.12, "change_in_the_work_function_eV": -1.05, "adatom's_rough_share_of_the_motion_along_the_path": 0.94, "atoms_around_the_adatom_A": "Zr 0.00 0.00 0.00; Re -0.89 -1.18 -2.03; Re 0.58 1.36 -2.03; Re 1.90 -1.10 -1.99; Re -2.21 1.28 -2.00; Re 3.26 1.28 -2.04; Re 0.52 -3.46 -2.04; Re 0.52 -0.30 -4.11"}, "other site 1": {"energy_over_the_lowest_site_eV": 0.187, "place": "an hcp hollow (above an atom of the second layer)", "nearest_neighbours_A": "2 Re at 2.60, 1 Re at 2.61", "height_over_the_clean_slab's_outermost_atom_A": 2.06, "most_displaced_atom_of_the_slab": "Re, by 0.08 Å", "adatom's_Bader_charge_e": 1.1, "adatom's_Hirshfeld_moment_muB": 0.02, "change_in_the_work_function_eV": -1.02, "atoms_around_the_adatom_A": "Zr 0.00 0.00 0.00; Re 1.42 -0.83 -2.02; Re -0.01 1.65 -2.01; Re -1.44 -0.83 -2.01; Re 2.72 1.57 -2.04; Re -0.01 -3.15 -2.03; Re -2.74 1.57 -2.03; Re -0.01 0.00 -4.11"}}, "clean_surface": {"work_function_eV": {"r²SCAN+rVV10": 5.11, "PBEsol": 5.07, "RPBE": 4.8}, "top_layer's_d_band_centre_from_the_Fermi_level_eV": {"r²SCAN+rVV10": {"Re": -0.39}}}, "free_atom": {"moment_muB": {"r²SCAN+rVV10": 4.0, "PBEsol": 4.0, "RPBE": 2.0}, "note": "Each is that method's lowest state, while the real atom has 2 unpaired electrons (by ASE's table)."}, "run_times": ["r²SCAN+rVV10 relaxation of a bulk metal in the DFT code (2 atoms): 15 s on 8 vCPUs (AMD EPYC).", "r²SCAN+rVV10 relaxation of a clean slab (64 atoms): 492 s on 16 vCPUs (AMD EPYC).", "search for sites and paths on the learned potential PET-MAD-S v1.6.0 (65 atoms): 223 s on 8 vCPUs (Intel Xeon).", "r²SCAN+rVV10 single points that steer the search in the DFT code, 3 runs (65 atoms): 17 to 20 s each on one H100.", "search for sites and paths on the learned potential PET-OMat-S v1.0.0, corrected to the DFT points so far, 2 runs (65 atoms): 177 to 213 s each on 8 vCPUs (AMD EPYC, Intel Xeon).", "r²SCAN+rVV10 points that settle a minimum, and its search for lower states, in the DFT code, 2 runs (65 atoms): 62 to 71 s each on one H100.", "r²SCAN+rVV10 points that settle a saddle, and its search for lower states, in the DFT code (65 atoms): 61 s on one H100.", "r²SCAN+rVV10 single point of a clean slab, with the search for lower states, in the DFT code (64 atoms): 367 s on 16 vCPUs (AMD EPYC).", "r²SCAN+rVV10 states of a free atom in the DFT code (1 atoms): 291 s on 8 vCPUs (AMD EPYC).", "r²SCAN+rVV10 single points for the adatom's vibrations in the DFT code, 2 runs (65 atoms): 19 to 44 s each on one H100.", "PBEsol relaxation of a bulk metal in the DFT code (2 atoms): 9 s on 8 vCPUs (AMD EPYC).", "PBEsol relaxation of a clean slab, 2 runs (64 atoms): 19 to 189 s each on 16 vCPUs (AMD EPYC).", "PBEsol single point of a clean slab, with the search for lower states, in the DFT code (64 atoms): 184 s on 16 vCPUs (AMD EPYC).", "PBEsol states of a free atom in the DFT code (1 atoms): 100 s on 8 vCPUs (AMD EPYC).", "PBEsol points that settle a minimum, and its search for lower states, in the DFT code, 2 runs (65 atoms): 31 to 32 s each on one H100.", "PBEsol points that settle a saddle, and its search for lower states, in the DFT code (65 atoms): 37 s on one H100.", "RPBE relaxation of a bulk metal in the DFT code (2 atoms): 8 s on 8 vCPUs (AMD EPYC).", "RPBE relaxation of a clean slab, 2 runs (64 atoms): 14 to 177 s each on 16 vCPUs (AMD EPYC).", "RPBE single point of a clean slab, with the search for lower states, in the DFT code (64 atoms): 188 s on 16 vCPUs (AMD EPYC).", "RPBE states of a free atom in the DFT code (1 atoms): 22 s on 8 vCPUs (AMD EPYC).", "RPBE points that settle a minimum, and its search for lower states, in the DFT code, 2 runs (65 atoms): 54 to 60 s each on one H100.", "RPBE points that settle a saddle, and its search for lower states, in the DFT code (65 atoms): 51 s on one H100."]}